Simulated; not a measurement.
{"formula": "YBi2MnO6", "space_group": "P1", "property": "piezoelectric response", "method": {"name": "r²SCAN+U (U = 1.7 eV on Mn), from the Berry phases and stresses of strained cells, the Born charges and the vibrations at Γ, at 0 K, with those charges from Berry phases, and with the electronic permittivity in HSE06, in its magnetic order", "program": "dft", "known_error": "In our tests of r²SCAN on three crystals like wurtzite, d₃₃ was 2 to 20% from the measured one, and a soft crystal's coefficients, or those whose electrons' and atoms' parts largely cancel, can be much further off; none of those tests was on a magnet."}, "notes": ["Perturbation theory here doesn't take r²SCAN with spin, so the electronic permittivity, on which k² and g rest in part, is HSE06's. In our tests HSE06's electronic permittivity was 5% below the measured one in MnO, and 7 to 25% below PBEsol+U's in four oxides.", "The coefficients are the independent ones of one domain, in Voigt's notation, with x along a and y in the plane of a and b. e is for a held strain, and d for a free crystal. Both change sign in the inverted crystal.", "The values leave out spin–orbit coupling.", "The remaining notes are on the crystal's structure and ground state.", "In our tests on oxides, the gap in r²SCAN with a U missed measured ones by 0.5 eV on average, and was about as often too wide as too narrow.", "r²SCAN+U can choose the wrong magnetic order, or give one to a crystal that really has none."], "caution": "The crystal's structure or ground state is in some doubt; see the notes after the results.", "values": {"largest_longitudinal_e_C_per_m2": 3.79, "largest_longitudinal_d_pC_per_N": 35.3, "largest_shear_d_pC_per_N": 49.7, "size_of_hydrostatic_d_pC_per_N": 29.3, "largest_longitudinal_g_mV_m_per_N": 104, "largest_thickness_coupling_k2_percent": 27.5, "largest_shear_thickness_coupling_k2_percent": 16.4, "largest_clamped_film_e31f_C_per_m2": 3.04, "largest_harvesting_figure_GPa": 21.2, "e_C_per_m2": {"e11": -0.81, "e12": -3.03, "e13": -0.81, "e14": 0.23, "e15": -0.4, "e16": 1.11, "e21": 1.31, "e22": 1.65, "e23": 0.29, "e24": -0.06, "e25": 0.18, "e26": -0.73, "e31": 0.28, "e32": 0.1, "e33": 0.98, "e34": 0.09, "e35": -0.44, "e36": -0.21}, "d_pC_per_N": {"d11": 1.2, "d12": -28.9, "d13": 3.9, "d14": 0.2, "d15": -22.0, "d16": 24.5, "d21": 7.6, "d22": 14.8, "d23": -8.9, "d24": 2.0, "d25": 10.2, "d26": -17.5, "d31": -1.3, "d32": -4.7, "d33": 16.7, "d34": 6.2, "d35": -11.6, "d36": -1.6}}, "structure": {"cell": {"a": 5.543, "b": 5.789, "c": 6.037, "alpha": 118.32, "beta": 117.33, "gamma": 90.26}, "sites": [["Y", "1a", 0, 0, 0], ["Bi", "1a", 0.2503, 0.829, 0.549], ["Bi", "1a", 0.7973, 0.3465, 0.5756], ["Mn", "1a", 0.4947, 0.465, 0.9579], ["O", "1a", 0.1418, 0.157, 0.46], ["O", "1a", 0.1974, 0.6372, 0.9675], ["O", "1a", 0.3363, 0.1717, 0.9736], ["O", "1a", 0.6321, 0.6754, 0.8476], ["O", "1a", 0.7343, 0.2431, 0.8763], ["O", "1a", 0.8411, 0.6943, 0.4867]], "relaxed_in": "r²SCAN+U (U = 1.7 eV on Mn)", "starting_structure": "a calculated one from the Alexandria database"}, "ground_state": {"method": "r²SCAN+U", "program": "dft", "energy_above_hull_meV_per_atom": 90, "magnetic_order": "ferromagnetic", "kind_of_order_is_decided_in_this_method": false}, "notes_on_the_results": {"notes": ["Elastic constants, with the atoms free and no field: C₁₁ = 170, C₁₂ = 63.0, C₁₃ = 52.7, C₂₂ = 134, C₂₃ = 47.4, C₃₃ = 76.6, C₄₄ = 41.8, C₅₅ = 34.9 and C₆₆ = 63.8 GPa, among others.", "The longitudinal e is largest in size along (x, y, z) = (−0.63, 0.77, −0.05), at +3.79 C/m². Of that, −0.09 comes from the electrons with the atoms held, and +3.88 from the atoms' shifts.", "A plate's most nearly longitudinal thickness vibration has a coupling k² of up to 27.5%, with the plate's normal along (x, y, z) = (−0.54, 0.84, 0.00). Along it, the static permittivity with the cell held is 31.2, and the stiffness against stretching is 131 GPa. A shear thickness vibration's k² is up to 16.4%, with the normal along (x, y, z) = (0.32, −0.35, 0.88). Its motion is along (x, y, z) = (−0.35, 0.62, 0.70), with an e of 0.93 C/m² in size and a stiffness at zero field of 26.4 GPa. The static permittivity along that normal is 18.8.", "In a film that its substrate holds in the plane, the transverse coefficient e₃₁,f, which is the charge on its faces for a stretch in the plane, is up to 3.04 C/m² in size, with the film's normal along (x, y, z) = (1.00, 0.07, −0.06). With that normal, e₃₁,f is −3.04 C/m² for a stretch along (x, y, z) = (−0.08, 0.99, −0.12), against −0.66 for one across that. Of the −3.04, −0.20 comes from the electrons with the atoms held, and −2.84 from the atoms' shifts, to which the vibration at 61 cm⁻¹ (71% Bi and 21% O, by kinetic energy) gives −2.15. The harvesting figure e₃₁,f²/ε is up to 21.2 GPa, with the normal along (x, y, z) = (0.99, 0.14, 0.00), where e₃₁,f is 3.02 C/m² in size and the film's relative permittivity is 48.6.", "In size, the largest longitudinal d is 35.3 pC/N, along (x, y, z) = (−0.59, 0.79, −0.13). The largest voltage coefficient g of a plate with electrodes on its faces, which is d over the free crystal's permittivity, both along its normal, is 104 mV m/N, along (x, y, z) = (−0.02, 0.00, 1.00). The largest shear coefficient of any cut is 49.7 pC/N in size, with the field along (x, y, z) = (−0.90, 0.41, 0.16), and the shear in a plane that contains the field. The hydrostatic coefficient, which is the polarisation that an equal pressure on all sides gives, is 29.3 pC/N in size.", "For comparison, the crystal was relaxed again and calculated wholly in PBEsol, with a U of 3.9 eV on Mn. Its volume there is 2.2% smaller. Its gap on the k-mesh is then 1.52 eV. That gives a largest longitudinal e of 2.86 C/m² and d of 30.4 pC/N. That relaxation, and any run in PBEsol with phonons or Berry phases, count in this record's times, but not in its values.", "The remaining notes are on the crystal's structure and ground state.", "The magnetic order is undecided, since the lowest states are too close to rank with confidence.", "The gap depends on the order: in r²SCAN+U and on the same k-points, another state, with opposed spins and no net moment, has a gap that is 0.08 eV wider."]}, "run_times": {"this_property": ["r²SCAN+U finite-difference Γ-point phonons with their ground state (10 atoms, 5×5×5 k-mesh, spin-polarised): 7.8 min on 16 vCPUs (Intel Xeon).", "r²SCAN+U single point with Berry-phase polarisation, 61 runs (10 atoms, 150 k-points, spin-polarised): 12 to 49 s each on 16 vCPUs (Intel Xeon), summing to 21 min.", "r²SCAN+U single point with Berry-phase polarisation, 13 runs (10 atoms, 100 k-points, spin-polarised): 20 to 23 s each on 4 vCPUs (AMD EPYC), summing to 4.7 min.", "HSE06 single point (10 atoms, 36 k-points, spin-polarised): 86 s on 16 vCPUs (Intel Xeon).", "HSE06 DFPT permittivity and Born charges with their ground state (10 atoms, 36 k-points, further k-points of its own for the field's response, spin-polarised): 4.6 min on 16 vCPUs (Intel Xeon).", "PBEsol+U single point, 4 runs (10 atoms, spin-polarised): from 5 s (48 k-points, light settings) to 28 s (4×4×4 k-mesh) on 4 vCPUs, summing to 78 s.", "PBEsol+U single point (10 atoms, 294 k-points, spin-polarised): 16 s on 16 vCPUs (Intel Xeon).", "PBEsol+U search for the lowest filling of the orbitals, 2 runs (10 atoms, 3×3×3 k-mesh, spin-polarised, light settings): 5 to 20 s each on 4 vCPUs.", "PBEsol+U relaxation (10 atoms, 4×4×4 k-mesh, spin-polarised, 8 steps): 23 s on 16 vCPUs (Intel Xeon).", "PBEsol+U single point with band energies, 3 runs (10 atoms, 294 k-points, spin-polarised): from 27 s (bands at 59 k-points) to 34 s (bands at 249 k-points) on 16 vCPUs (Intel Xeon), summing to 89 s.", "PBEsol+U DFPT Γ-point phonons, permittivity and Born charges with their ground state (10 atoms, 5×5×5 k-mesh, further k-points of its own for the field's response, spin-polarised): 2.2 min on 16 vCPUs (Intel Xeon).", "PBEsol+U single point with Berry-phase polarisation, 13 runs (10 atoms, 6×6×6 k-mesh, spin-polarised): 15 to 23 s each on 16 vCPUs (Intel Xeon), summing to 4.2 min.", "Together these used 12 vCPU-hours."]}}